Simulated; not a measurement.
{"formula": "CuTi4Se8", "space_group": "F-43m", "property": "Bader charges", "method": {"name": "r²SCAN, with Bader's analysis of the density", "program": "our DFT code", "known_error": "In our tests on over 100 crystals, our DFT code's and VASP's mean charges of an element differed by 0.01 e in the median, and by about 0.3 e at most, in perchlorates, where our DFT code's match a calculation with all the electrons."}, "notes": ["A Bader charge is not an oxidation state: in a salt it's usually smaller, and in an alloy it also counts how the atoms share the space.", "Our own script averages the atoms' charges, and gives any maximum of the density on a bond between two like atoms of a non-metal or metalloid to those atoms.", "Electrons between the atoms, as in an electride, count as an atom's unless the density has a maximum there."], "caution": "The crystal's structure or ground state is in some doubt; see the notes after the results.", "structure": {"cell": {"a": 10.42}, "sites": [["Cu", "4a", 0, 0, 0], ["Ti", "16e", 0.3795, 0.3795, 0.3795], ["Se", "16e", 0.1302, 0.1302, 0.1302], ["Se", "16e", 0.6234, 0.6234, 0.6234]], "relaxed_in": "r²SCAN", "starting_structure": "a calculated one from the Alexandria database"}, "values": {"mean_charges_e": {"Cu": 0.48, "Ti": 1.71, "Se": -0.91}, "mean_basin_volumes_Å3": {"Cu": 14.6, "Ti": 9.8, "Se": 28.6}}, "ground_state": {"method": "r²SCAN", "program": "our DFT code", "energy_above_hull_meV_per_atom": 5, "magnetic_order": "ferromagnetic", "kind_of_order_is_decided_in_this_method": false}, "notes_on_the_results": {"notes": ["The remaining notes are on the crystal's structure and ground state.", "The magnetic order is undecided, since the lowest states are too close to rank with confidence. DFT often gives a metal weak moments that the real one lacks, so this one's may not be real."]}, "run_times": {"this_property": ["Our DFT code, r²SCAN single point with Bader charges (13 atoms, 7×7×7 k-mesh, spin-polarised): 2.0 min on 4 vCPUs (AMD EPYC)."]}}